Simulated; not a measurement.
{"formula": "CH4N6", "space_group": "P2_1/c", "property": "orbital make-up of the electronic states", "method": {"name": "r²SCAN+rVV10, with Löwdin's projections of the states", "program": "our DFT code", "known_error": "In our tests on 61 crystals, our DFT code and VASP agreed within 0.05 eV on a centre and 1 point on a share nine times in ten, but another choice of orbitals often changes a share by 10 to 60% of itself, and typically moves a centre by 0.1 eV, or by 0.3 for an early metal's d and 0.7 for a metal's p."}, "notes": ["Our DFT code projects the states on free atoms' orbitals, made orthogonal by Löwdin's method, and our own script averages over energy, so counts and shares are approximate.", "A shell's centre is the mean energy of the middle 80% of its filled states, over all its element's atoms, and its marks are the means around their 10% and 90% points. Its count includes its share of the bonds, so a formally empty shell has one too.", "Energies are from the valence-band top, and states are counted down to −12 eV. A shell may have gaps between its marks, so its centre is a mean and needn't be a level. Weight in a distant band can pull a mark far out, and the centre too.", "The shares of the highest filled and the lowest empty state are means over any states that are degenerate with them. Those within 0.3 eV can differ, since a flatter band nearby can outweigh that state.", "The rest of the states lies in shells that aren't named, such as most elements' outer s, or in no orbital, as between the atoms.", "The remaining notes are on the crystal's structure and ground state.", "In a crystal of molecules, the gap in r²SCAN+rVV10 was typically 35 to 45% narrower than by G₀W₀ in our tests."], "caution": "Some of these results are doubtful; see the notes after them.", "structure": {"cell": {"a": 6.437, "b": 6.007, "c": 10.6, "beta": 106.33}, "sites": [["C", "4e", 0.2042, 0.1457, 0.4344], ["H", "4e", 0.077, 0.5661, 0.7828], ["H", "4e", 0.2, 0.6933, 0.933], ["H", "4e", 0.2852, 0.0446, 0.7318], ["H", "4e", 0.5185, 0.02, 0.6971], ["N", "4e", 0.1617, 0.1534, 0.8793], ["N", "4e", 0.1786, 0.5531, 0.8757], ["N", "4e", 0.2248, 0.0049, 0.9795], ["N", "4e", 0.2915, 0.1767, 0.5646], ["N", "4e", 0.3029, 0.1009, 0.0902], ["N", "4e", 0.3547, 0.0115, 0.658]], "relaxed_in": "r²SCAN+rVV10", "starting_structure": "a measured one from the Crystallography Open Database"}, "values": {"filled_shells": {"C 2p": {"electrons_per_atom": 2.0, "centre_eV": -6.61, "lower_mark_eV": -11.6, "upper_mark_eV": -2.3}, "H 1s": {"electrons_per_atom": 0.5, "centre_eV": -7.36, "lower_mark_eV": -9.9, "upper_mark_eV": -3.8}, "N 2p": {"electrons_per_atom": 3.5, "centre_eV": -4.76, "lower_mark_eV": -10.1, "upper_mark_eV": -0.7}}, "shares_within_0.3_eV_of_the_valence_band_top_percent": {"N 2p": 93, "C 2p": 4, "H 1s": 1, "the rest": 2}, "shares_within_0.3_eV_of_the_conduction_band_bottom_percent": {"N 2p": 90, "H 1s": 3, "C 2p": 2, "the rest": 5}, "shares_of_the_highest_filled_state_percent": {"N 2p": 93, "C 2p": 3, "H 1s": 1, "the rest": 3}, "shares_of_the_lowest_empty_state_percent": {"N 2p": 90, "H 1s": 3, "C 2p": 2, "the rest": 6}}, "ground_state": {"method": "r²SCAN+rVV10", "program": "our DFT code", "energy_above_hull_meV_per_atom": 275, "magnetic_order": "none"}, "notes_on_the_results": {"notes": ["What a shell has below the lowest energy that is counted, as in the 2s bands of N, O and F, is left out, so its count can be short. That limit may run through a band here, so the marks and centres of C 2p and N 2p may depend on it.", "The remaining notes are on the crystal's structure and ground state.", "Its volume ends 7% smaller than in the measured structure from which it began. The calculation leaves out thermal and zero-point expansion."]}, "run_times": {"this_property": ["Our DFT code, r²SCAN+rVV10 single point with density of states (44 atoms, 48 k-points, 486-point k-mesh for the density of states): 61 s on 16 vCPUs (AMD EPYC)."]}}